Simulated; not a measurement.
{"formula": "MgV4O8", "space_group": "C2", "property": "electronic permittivity and Born charges", "method": {"name": "HSE06 perturbation theory, with the ions held, on the structure from r²SCAN+U (U = 1 eV on V), in its magnetic order", "program": "dft", "known_error": "In our tests of HSE06 on 15 magnetic insulators, beside four in which it gave no value or didn't finish, the electronic permittivity was typically 6% from the measured one, and no crystal's mean error was much over 10%, except in two compounds of Eu, whose values were 20 and 51% too high."}, "notes": ["The indices and the reflectance, at normal incidence, hold well below the gap and above the vibrations, and the polarisability is by Clausius and Mossotti's relation. A single permittivity is a mean over directions, and the single index and the reflectance follow from the mean electronic permittivity. The principal indices are listed lowest first, and the birefringence is their spread.", "Tensors have x along a and y in the plane of a and b, and a Born tensor is that of the atom at its site's listed position, with a row for each direction of the field. An element's sites are numbered in the structure's order.", "The structure's stability wasn't tested in HSE06.", "The remaining notes are on the crystal's structure and ground state.", "The crystal's structure is within 0.1 Å of space group Imm2.", "In our tests on oxides, the gap in r²SCAN with a U missed measured ones by 0.5 eV on average, and was about as often too wide as too narrow.", "r²SCAN+U can choose the wrong magnetic order, or give one to a crystal that really has none.", "With a U, an order of the d orbitals can distort a crystal far more than it really does."], "caution": "Some of these results are doubtful; see the notes after them.", "structure": {"cell": {"a": 8.502, "b": 7.995, "c": 5.974, "beta": 134.23}, "sites": [["Mg", "2a", 0, 0, 0], ["V", "4c", 0.0001, 0.6096, 0.7513], ["V", "4c", 0.2424, 0.8826, 0.7447], ["O", "4c", 0.0023, 0.8635, 0.7278], ["O", "4c", 0.0034, 0.3893, 0.2258], ["O", "4c", 0.2076, 0.6189, 0.2069], ["O", "4c", 0.222, 0.631, 0.7202]], "relaxed_in": "r²SCAN+U (U = 1 eV on V)", "starting_structure": "a calculated one from the Materials Project"}, "values": {"electronic_permittivity": 4.7, "refractive_index": 2.17, "principal_refractive_indices": [2.12, 2.163, 2.221], "birefringence": 0.101, "reflectance_below_the_gap": 0.136, "electronic_polarisability_Å3_per_formula_unit": 19.2, "electronic_permittivity_tensor": [[4.59, 0, -0.09], [0, 4.93, 0], [-0.09, 0, 4.58]], "born_charges_e": [{"site": "Mg", "mean": 2.22, "tensor": [[2.21, 0, 0.08], [0, 2.24, 0], [0.07, 0, 2.19]]}, {"site": "V1", "mean": 4.51, "tensor": [[4.22, 1.41, -1.13], [1.16, 5.0, -1.28], [-1.08, -1.36, 4.31]]}, {"site": "V2", "mean": 2.83, "tensor": [[3.02, 0.93, 0.94], [1.29, 3.01, 1.01], [1.0, 0.68, 2.47]]}, {"site": "O1", "mean": -2.41, "tensor": [[-2.34, -0.44, -0.16], [-0.5, -2.62, 0.44], [-0.18, 0.35, -2.25]]}, {"site": "O2", "mean": -1.77, "tensor": [[-1.67, 0.45, -0.16], [0.43, -2.15, -0.47], [-0.26, -0.16, -1.5]]}, {"site": "O3", "mean": -1.87, "tensor": [[-1.98, 0.49, 0.28], [0.34, -1.88, 0.21], [0.25, 0.45, -1.76]]}, {"site": "O4", "mean": -2.4, "tensor": [[-2.35, -0.35, 0.2], [-0.4, -2.48, -0.36], [0.24, -0.38, -2.36]]}]}, "ground_state": {"method": "r²SCAN+U", "program": "dft", "energy_above_hull_meV_per_atom": 83, "magnetic_order": "antiferromagnetic"}, "notes_on_the_results": {"notes": ["Where the gap without exact exchange is narrow or closed, as it is here, HSE06's electronic permittivity can be far off.", "The remaining notes are on the crystal's structure and ground state.", "The crystal's relaxation began in space group Imm2 with 13 atoms in the primitive cell, and didn't keep that symmetry.", "Another structure of this formula, one from the Materials Project in space group C2/m, lies 16 meV per atom below the crystal."]}, "run_times": {"this_property": ["HSE06 single point (26 atoms, 30 k-points, spin-polarised): 13 min on 16 vCPUs (AMD EPYC).", "HSE06 DFPT permittivity and Born charges with their ground state (26 atoms, 30 k-points, spin-polarised): 99 min on 32 vCPUs (AMD EPYC).", "Together these used 56 vCPU-hours."]}}